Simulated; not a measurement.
{"material": "amorphous SiO₂/largely crystalline HfO₂ with an oxide layer of Po, at 3.6×10¹⁴ cations/cm²", "family": "thinner and thicker dipole layers between amorphous silica and largely crystalline hafnia", "design": {"dopant": "Po", "codopant": null, "share": 50, "cations": 4}, "added_cations_1e14_per_cm2": {"Po": 3.63}, "method": "Learned potentials made this structure. NEP89 quenched the two films, and PET-MAD relaxed them, and then, with every mass set to 25 u, melted the middle of the stack at 5000 K, held it at 3200 K for 4.5 ps, cooled it to 1400 K in 9 ps and then to 100 K, and relaxed it. r²SCAN at 500 eV (PAW, Γ point, dipole correction) then relaxed it for up to 12 steps, towards 0.12 eV/Å. Atoms tagged 0 stayed where the potentials put them, and those tagged 2 moved as one body. The undoped stacks' and crystalline oxides' values were calculated beforehand in the DFT code, with the same PAW files. A threshold shift is the vacuum step of a blank, which is the same stack with a layer of HfO₂, less this stack's. The blank's layer has as many cations as this one. What HSE06 adds to the blank is taken from a blank with eight. No cell was tested for whether bonds still join the silica to the hafnia.", "check_against_measurements": "At this dose the method failed its check. With La, Al and Y, mean shifts from the blank were 0.165 V off, where predicting no shift gives 0.166, though the three came out in the measured order. From the stack with no layer, which wasn't the check's zero, they were 0.05 V off. The measured values were interpolated or scaled from other doses, and the other elements and quantities are unchecked at this one. No measured shift was compared for Po.", "limits": "There is no silicon channel, gate metal or fixed charge, and the layer was put at the interface by hand. The potentials have no explicit long-range electrostatics. PET-MAD's energies favour large dipoles more than r²SCAN's do, so it probably exaggerates differences between layers. The slab's free faces can set its gap. The melt's height is fixed by an assumed volume for each oxide, which the added thickness mostly repeats.", "note": "This is one small glass. Its step scatters from glass to glass by 0.6 to 1.2 V, depending on the layer, so only the mean of many is a prediction. A state's shares are as the DFT code divides it among the atoms, and another division would give other shares.", "zero_of_the_shifts": "The blank only adds HfO₂ to HfO₂, which should shift nothing, yet its vacuum step lies 0.21 ± 0.05 V from that of the stack with no layer, for an unknown cause. So the zero of these shifts is unsure by about that much, and those from the blank were mostly more negative than the measured ones.", "threshold_shift_of_all_cells_V": {"mean": -0.795, "standard_error": 0.072, "cells": 125, "mean_from_the_stack_with_no_layer": -0.567}, "r2SCAN": {"vacuum_step_hafnia_less_silica_eV": 0.287, "slab_gap_eV": 0.888, "highest_filled_state_shares": {"O": 0.94, "Si": 0.0, "Hf": 0.04, "Po": 0.01}, "lowest_empty_state_shares": {"O": 0.47, "Si": 0.03, "Hf": 0.0, "Po": 0.49}, "threshold_shift_V": -1.698, "largest_force_left_eV_per_angstrom": 0.071, "dopants": {"Po": {"effective_coordination_number": 3.41, "oxygen_bond_angstrom": 2.072, "share_of_its_oxygens_on_Si": 0.5, "share_of_its_oxygens_on_Hf": 0.43}}, "Si_O_Si_bridges": 41, "oxygens_on_one_Si": 14, "O_O_bonds": 0}, "structure_from_the_learned_potentials": {"cell_angstrom": [10.5, 10.5, 28.0], "elements": "O Si O Si O O Si Si O Si O Si O O O O Si O O O O Si Si O O O Si O O O O O Si O O O O Si O O O O Si O O Si Si Si O O O Si O O Si O O O O O O Si Si O O O O O Si Si Si Si O Hf O O Hf O O O Hf Hf O O O Hf O Hf O Hf O O Hf O O O O Hf O O O O O Hf Hf O O Hf Hf O O Hf Hf O Hf O O Hf O O O O O O O O Hf O Hf O Hf O O O O O O Hf O O O Hf Hf Hf O Po O O O Po Po O O Po O O", "tags": "001110000111110001010111100110010101011101101011111100110110000000000011112222222112121111212222121111112121222222222121111222211122121211112111111111111111", "positions_angstrom": [[10.264, 2.8, 5.425], [2.263, 7.018, 6.969], [8.0, 7.787, 18.83], [5.444, 1.292, 11.869], [7.839, 9.48, 12.786], [3.798, 2.827, 8.214], [10.419, 5.594, 7.464], [8.931, 3.667, 5.933], [3.517, 6.931, 5.966], [7.706, 9.209, 18.086], [5.106, 4.921, 12.188], [3.436, 2.341, 9.74], [7.583, 4.18, 11.774], [8.76, 9.696, 8.612], [2.628, 7.058, 8.55], [5.298, 7.05, 7.79], [6.586, 6.3, 8.382], [6.982, 6.763, 12.268], [7.691, 7.498, 8.447], [9.117, 5.658, 10.571], [1.378, 5.684, 6.786], [0.607, 0.688, 12.609], [8.002, 0.611, 13.119], [8.992, 2.824, 9.962], [0.668, 0.131, 11.063], [4.754, 1.205, 6.273], [3.985, 2.627, 6.61], [9.497, 8.155, 10.447], [1.274, 10.438, 13.83], [5.816, 10.239, 8.243], [1.142, 0.468, 6.055], [9.523, 1.038, 12.813], [9.658, 3.0, 8.495], [4.941, 1.502, 13.368], [2.437, 2.69, 6.061], [3.599, 6.663, 13.608], [10.167, 6.987, 8.241], [6.489, 5.396, 11.493], [2.845, 0.848, 9.734], [2.254, 3.322, 10.311], [7.506, 3.908, 5.147], [2.448, 8.844, 10.43], [9.112, 8.103, 8.872], [3.308, 9.922, 7.365], [7.381, 0.881, 14.546], [5.055, 7.336, 6.203], [1.731, 10.201, 9.931], [10.064, 6.828, 11.187], [6.349, 5.696, 9.89], [4.75, 2.31, 10.74], [1.077, 6.573, 10.695], [3.663, 5.68, 12.36], [1.452, 8.335, 6.461], [1.031, 9.946, 8.461], [2.435, 7.261, 10.136], [1.514, 2.102, 12.541], [5.306, 8.948, 5.979], [3.593, 6.508, 10.952], [9.978, 6.972, 12.772], [5.923, 6.235, 5.337], [10.247, 4.506, 8.647], [1.723, 9.815, 7.04], [6.281, 4.722, 5.908], [6.855, 5.044, 7.398], [4.933, 3.802, 5.98], [8.547, 2.899, 7.316], [9.44, 5.187, 6.243], [0.447, 2.175, 7.91], [0.943, 2.064, 6.34], [4.836, 10.209, 6.937], [1.54, 3.519, 11.766], [9.036, 4.104, 11.037], [9.365, 5.31, 16.897], [2.817, 7.274, 15.39], [0.658, 6.327, 22.789], [0.653, 8.769, 22.851], [9.408, 2.381, 22.428], [2.404, 6.376, 20.831], [4.153, 6.326, 22.788], [2.405, 1.129, 20.847], [2.404, 7.622, 22.42], [4.117, 4.283, 17.473], [1.133, 10.169, 19.199], [9.404, 9.101, 21.038], [6.336, 8.662, 17.396], [5.907, 2.381, 22.428], [4.071, 10.478, 19.096], [5.736, 1.5, 18.741], [4.135, 2.563, 19.126], [2.127, 8.426, 18.874], [5.901, 6.38, 20.83], [4.498, 8.522, 15.349], [0.657, 4.964, 21.313], [2.405, 3.847, 21.031], [7.656, 8.769, 22.853], [0.655, 3.526, 22.847], [7.382, 10.378, 19.23], [9.405, 7.625, 22.421], [5.776, 3.031, 17.322], [5.496, 10.336, 11.032], [2.339, 3.382, 17.746], [6.034, 5.575, 17.132], [4.415, 5.28, 19.191], [9.487, 6.336, 18.729], [4.155, 10.216, 21.329], [0.465, 2.105, 18.729], [9.408, 6.377, 20.834], [0.4, 3.703, 17.423], [7.656, 10.217, 21.331], [5.906, 3.852, 21.034], [7.656, 1.084, 22.806], [2.406, 2.379, 22.429], [0.655, 10.216, 21.33], [9.409, 3.847, 21.029], [7.658, 4.963, 21.31], [0.658, 1.082, 22.805], [4.153, 8.767, 22.849], [9.141, 1.24, 18.56], [4.156, 1.081, 22.804], [7.193, 3.614, 15.351], [0.487, 7.534, 18.578], [2.804, 0.756, 16.832], [9.164, 2.675, 17.116], [5.906, 9.105, 21.041], [7.659, 3.526, 22.844], [5.906, 1.133, 20.847], [5.904, 7.623, 22.42], [4.218, 7.935, 18.633], [5.927, 2.125, 15.287], [4.059, 3.055, 15.504], [4.155, 4.963, 21.312], [2.404, 9.102, 21.038], [7.68, 5.212, 19.146], [9.406, 1.128, 20.848], [0.345, 4.88, 19.133], [7.653, 6.329, 22.784], [3.234, 5.79, 16.486], [2.443, 1.488, 18.73], [0.955, 3.018, 15.529], [5.619, 0.649, 16.819], [4.154, 3.524, 22.845], [7.534, 4.032, 17.32], [4.439, 9.465, 17.098], [5.868, 6.739, 18.7], [8.891, 10.056, 17.394], [7.154, 0.17, 9.675], [2.447, 4.596, 12.545], [7.554, 2.436, 18.917], [10.451, 3.934, 11.82], [2.45, 1.76, 15.01], [9.654, 5.984, 14.575], [2.473, 8.65, 16.933], [0.783, 6.847, 15.229], [6.65, 8.12, 13.78], [8.137, 7.379, 14.963], [7.13, 1.432, 11.935]]}, "structure_after_r2SCAN": {"cell_angstrom": [10.5, 10.5, 28.0], "elements": "O Si O Si O O Si Si O Si O Si O O O O Si O O O O Si Si O O O Si O O O O O Si O O O O Si O O O O Si O O Si Si Si O O O Si O O Si O O O O O O Si Si O O O O O Si Si Si Si O Hf O O Hf O O O Hf Hf O O O Hf O Hf O Hf O O Hf O O O O Hf O O O O O Hf Hf O O Hf Hf O O Hf Hf O Hf O O Hf O O O O O O O O Hf O Hf O Hf O O O O O O Hf O O O Hf Hf Hf O Po O O O Po Po O O Po O O", "tags": "001110000111110001010111100110010101011101101011111100110110000000000011112222222112121111212222121111112121222222222121111222211122121211112111111111111111", "positions_angstrom": [[10.264, 2.8, 5.425], [2.263, 7.018, 6.969], [8.345, 7.762, 18.536], [5.649, 1.206, 11.789], [7.923, 9.371, 12.779], [3.798, 2.827, 8.214], [10.419, 5.594, 7.464], [8.931, 3.667, 5.933], [3.517, 6.931, 5.966], [8.1, 9.185, 17.772], [5.139, 4.788, 12.081], [3.525, 2.298, 9.738], [7.632, 4.152, 11.762], [8.747, 9.694, 8.656], [2.628, 7.058, 8.55], [5.298, 7.05, 7.79], [6.586, 6.3, 8.382], [6.941, 6.71, 12.347], [7.691, 7.498, 8.447], [9.16, 5.642, 10.566], [1.378, 5.684, 6.786], [0.774, 0.621, 12.604], [8.179, 0.471, 13.063], [8.996, 2.812, 9.95], [0.751, 0.075, 11.049], [4.754, 1.205, 6.273], [3.985, 2.627, 6.61], [9.513, 8.143, 10.452], [1.554, 10.411, 13.769], [5.816, 10.239, 8.243], [1.142, 0.468, 6.055], [9.696, 0.932, 12.829], [9.658, 3.0, 8.495], [5.113, 1.386, 13.261], [2.437, 2.69, 6.061], [3.766, 6.638, 13.478], [10.167, 6.987, 8.241], [6.536, 5.377, 11.504], [2.916, 0.814, 9.714], [2.381, 3.307, 10.312], [7.506, 3.908, 5.147], [2.544, 8.821, 10.4], [9.106, 8.08, 8.902], [3.308, 9.922, 7.365], [7.571, 0.806, 14.472], [5.055, 7.336, 6.203], [1.8, 10.165, 9.914], [10.106, 6.821, 11.183], [6.408, 5.7, 9.89], [4.92, 2.183, 10.629], [1.111, 6.574, 10.663], [3.743, 5.61, 12.286], [1.452, 8.335, 6.461], [1.031, 9.946, 8.461], [2.481, 7.233, 10.135], [1.618, 2.062, 12.467], [5.306, 8.948, 5.979], [3.639, 6.417, 10.87], [10.031, 6.95, 12.75], [5.923, 6.235, 5.337], [10.247, 4.506, 8.647], [1.723, 9.815, 7.04], [6.281, 4.722, 5.908], [6.855, 5.044, 7.398], [4.933, 3.802, 5.98], [8.547, 2.899, 7.316], [9.44, 5.187, 6.243], [0.447, 2.175, 7.91], [0.943, 2.064, 6.34], [4.836, 10.209, 6.937], [1.611, 3.49, 11.741], [9.081, 4.094, 11.039], [9.76, 5.252, 16.695], [3.054, 7.258, 15.263], [1.047, 6.288, 22.544], [1.042, 8.73, 22.606], [9.796, 2.342, 22.183], [2.793, 6.338, 20.586], [4.542, 6.287, 22.543], [2.794, 1.09, 20.602], [2.793, 7.584, 22.175], [4.468, 4.254, 17.261], [1.535, 10.115, 18.955], [9.793, 9.062, 20.792], [6.788, 8.685, 16.943], [6.296, 2.342, 22.183], [4.45, 10.44, 18.839], [6.107, 1.476, 18.535], [4.503, 2.539, 18.894], [2.538, 8.372, 18.684], [6.29, 6.342, 20.585], [4.824, 8.481, 15.082], [1.046, 4.925, 21.067], [2.794, 3.808, 20.786], [8.044, 8.73, 22.608], [1.044, 3.487, 22.602], [7.735, 10.321, 18.939], [9.794, 7.586, 22.176], [6.15, 3.014, 17.112], [5.764, 10.261, 10.887], [2.708, 3.315, 17.505], [6.392, 5.545, 16.874], [4.806, 5.259, 18.948], [9.874, 6.337, 18.515], [4.544, 10.177, 21.084], [0.841, 2.055, 18.512], [9.796, 6.338, 20.589], [0.774, 3.656, 17.238], [8.045, 10.178, 21.086], [6.295, 3.813, 20.788], [8.045, 1.045, 22.56], [2.794, 2.34, 22.184], [1.044, 10.177, 21.084], [9.798, 3.808, 20.784], [8.047, 4.924, 21.065], [1.047, 1.043, 22.56], [4.542, 8.728, 22.604], [9.525, 1.19, 18.328], [4.545, 1.042, 22.559], [7.568, 3.599, 15.139], [0.894, 7.499, 18.336], [3.157, 0.758, 16.574], [9.543, 2.622, 16.888], [6.295, 9.066, 20.796], [8.047, 3.487, 22.598], [6.294, 1.094, 20.602], [6.293, 7.584, 22.175], [4.674, 7.929, 18.355], [6.232, 2.169, 15.138], [4.382, 3.104, 15.274], [4.544, 4.924, 21.067], [2.793, 9.063, 20.793], [8.056, 5.187, 18.893], [9.795, 1.089, 20.603], [0.72, 4.86, 18.896], [8.042, 6.29, 22.538], [3.517, 5.785, 16.348], [2.817, 1.437, 18.507], [1.3, 3.085, 15.294], [5.922, 0.662, 16.614], [4.543, 3.485, 22.6], [7.922, 3.979, 17.134], [4.829, 9.444, 16.861], [6.268, 6.675, 18.461], [9.328, 10.016, 17.145], [7.218, 0.318, 9.526], [2.487, 4.578, 12.534], [7.938, 2.399, 18.689], [10.521, 3.891, 11.76], [2.772, 1.79, 14.83], [9.983, 5.84, 14.513], [2.858, 8.673, 16.747], [1.069, 6.833, 15.061], [6.928, 7.985, 13.987], [8.51, 7.158, 15.005], [7.335, 1.344, 11.853]]}, "run_times": ["melt and quench of 2 cells with the learned potential PET-MAD, 64 runs (156 atoms): 1,996 to 5,693 s each on 4 vCPUs (AMD EPYC, Intel Xeon).", "r²SCAN relaxation, 128 runs (156 atoms): 351 to 2,498 s each on 16 vCPUs (AMD EPYC, Intel Xeon).", "HSE06 single point, 4 runs (156 atoms): 860 to 1,402 s each on 16 vCPUs (AMD EPYC, Intel Xeon)."]}